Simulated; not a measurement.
{"material": "amorphous Nb₀.₉Ta₀.₁O₂.₅ on GaN", "family": "amorphous insulators on GaN and silicon carbide", "design": {"channel": "GaN", "host": "Nb", "guest": "Ta", "share": 0.1, "nitrogen": 0}, "what": "one periodic stack of amorphous Nb₀.₉Ta₀.₁O₂.₅ and GaN(0001), with two interfaces", "formula": "Ga120Nb27Ta3H18N120O84", "method": "Quenched from the melt with the learned potential PET-MAD, and partly relaxed in r²SCAN with the channel's inner planes held. The barriers use this stack's line-up, HSE06 edges for the channel, and dielectric-dependent PBE0 edges for the vibrating glass. The channel is two mirrored halves, whose backs are capped with hydrogen and face each other across a gap.", "check_against_measurements": {"summary": "Barriers for holes were compared with 18 photoemission values from three groups, mostly of simple oxides on GaN. A change of insulator within one group's values was 0.63 eV off, against 1.03 eV for predicting no change, but among the metal oxides alone it was hardly better than predicting no change. Barriers for electrons failed the same check (1.6 eV off, no better than no change), and oxynitrides, the interface's own dipole and the other properties are unchecked.", "properties": {"barrier for holes": {"bar": "missed, with an error in a change of 0.63 eV, where 0.5 was allowed and predicting no change gives 1.03", "least_change_taken_as_resolved": "0.65 eV"}}, "failed": {"barrier for electrons": "an error in a change of 1.63 eV, against a bar of 0.50 and 1.60 for predicting no change"}}, "known_limit": "Against 12 measured cases on GaN and SiC, ten of this method's conduction edges were within about 0.8 eV, as often high as low. MgO's was about 3 eV too low, and that of an oxide of Al and Ti 1.5 eV too high. So a change in the barrier for electrons between insulators was no better than predicting none.", "caveats": ["By our own rule, a cell is partly crystallised if its cations' strongest Bragg peak is over half a perfect crystal's. Glassy ones have 0.15 to 0.4 of it, and some lie between.", "The hybrid's gaps of these glasses can miss those of real films by about 2 eV either way. Silica's is 9.9 eV against a measured 8.9 (Afanas'ev and Stesmans, 2000), and MgO's barriers on GaN are 2.3 eV for holes and 0.1 for electrons, against a measured 1.2 and 2.8 (Supardan and colleagues, 2019)."], "quench_ps": 13.8, "partly_crystallised": false, "strongest_bragg_peak_of_the_cations": 0.317, "barriers_ev": {"electrons": 0.634, "holes": 1.554}, "r2scan_gap_at_one_k_point_ev": 1.622, "largest_force_left_ev_angstrom": 0.242, "structure_from_learned_potential": {"lattice_angstrom": [[9.567, 5.524, 0.0], [-9.567, 5.524, 0.0], [0.0, 0.0, 49.391]], "sites_fractional": [["Ga", 0.0005, 0.4997, 0.5687], ["Ga", 0.1657, 0.838, 0.5666], ["Ga", 0.997, 0.9988, 0.568], ["Ga", 0.1673, 0.3339, 0.5678], ["Ga", 0.3306, 0.6686, 0.5686], ["Ga", 0.3328, 0.1698, 0.566], ["Ga", 0.5027, 0.5038, 0.5702], ["Ga", 0.6632, 0.8341, 0.568], ["Ga", 0.4955, 0.9994, 0.5676], ["Ga", 0.6676, 0.3335, 0.57], ["Ga", 0.8385, 0.6677, 0.5672], ["Ga", 0.8348, 0.1679, 0.5675], ["N", 0.1641, 0.6685, 0.5554], ["N", 0.333, 0.0032, 0.5534], ["N", 0.1634, 0.166, 0.555], ["N", 0.3355, 0.5026, 0.5562], ["N", 0.4959, 0.8335, 0.5548], ["N", 0.5038, 0.3384, 0.5561], ["N", 0.6697, 0.6683, 0.5558], ["N", 0.8305, 0.9994, 0.5553], ["N", 0.6657, 0.1669, 0.5562], ["N", 0.8324, 0.4968, 0.5556], ["N", 0.9991, 0.8358, 0.5536], ["N", 0.0012, 0.3343, 0.5542], ["Ga", 0.1661, 0.6666, 0.5158], ["Ga", 0.3333, 0.0002, 0.5148], ["Ga", 0.1656, 0.1663, 0.5154], ["Ga", 0.334, 0.5004, 0.5162], ["Ga", 0.4992, 0.8333, 0.5155], ["Ga", 0.5015, 0.3349, 0.5161], ["Ga", 0.6671, 0.6667, 0.5161], ["Ga", 0.833, 0.9997, 0.5157], ["Ga", 0.6665, 0.167, 0.5161], ["Ga", 0.8333, 0.4991, 0.5159], ["Ga", 1.0, 0.8339, 0.5149], ["Ga", 0.0003, 0.3336, 0.5154], ["N", 0.0, 0.5, 0.5025], ["N", 0.1667, 0.8333, 0.5025], ["N", 0.0, 0.0, 0.5025], ["N", 0.1667, 0.3333, 0.5025], ["N", 0.3333, 0.6667, 0.5025], ["N", 0.3333, 0.1667, 0.5025], ["N", 0.5, 0.5, 0.5025], ["N", 0.6667, 0.8333, 0.5025], ["N", 0.5, 0.0, 0.5025], ["N", 0.6667, 0.3333, 0.5025], ["N", 0.8333, 0.6667, 0.5025], ["N", 0.8333, 0.1667, 0.5025], ["Ga", 0.0, 0.5, 0.4629], ["Ga", 0.1667, 0.8333, 0.4629], ["Ga", 0.0, 0.0, 0.4629], ["Ga", 0.1667, 0.3333, 0.4629], ["Ga", 0.3333, 0.6667, 0.4629], ["Ga", 0.3333, 0.1667, 0.4629], ["Ga", 0.5, 0.5, 0.4629], ["Ga", 0.6667, 0.8333, 0.4629], ["Ga", 0.5, 0.0, 0.4629], ["Ga", 0.6667, 0.3333, 0.4629], ["Ga", 0.8333, 0.6667, 0.4629], ["Ga", 0.8333, 0.1667, 0.4629], ["N", 0.1667, 0.6667, 0.4499], ["N", 0.3333, 1.0, 0.4499], ["N", 0.1667, 0.1667, 0.4499], ["N", 0.3333, 0.5, 0.4499], ["N", 0.5, 0.8333, 0.4499], ["N", 0.5, 0.3333, 0.4499], ["N", 0.6667, 0.6667, 0.4499], ["N", 0.8333, 1.0, 0.4499], ["N", 0.6667, 0.1667, 0.4499], ["N", 0.8333, 0.5, 0.4499], ["N", 0.0, 0.8333, 0.4499], ["N", 1.0, 0.3333, 0.4499], ["Ga", 0.1667, 0.6667, 0.4103], ["Ga", 0.3333, 1.0, 0.4103], ["Ga", 0.1667, 0.1667, 0.4103], ["Ga", 0.3333, 0.5, 0.4103], ["Ga", 0.5, 0.8333, 0.4103], ["Ga", 0.5, 0.3333, 0.4103], ["Ga", 0.6667, 0.6667, 0.4103], ["Ga", 0.8333, 1.0, 0.4103], ["Ga", 0.6667, 0.1667, 0.4103], ["Ga", 0.8333, 0.5, 0.4103], ["Ga", 0.0, 0.8333, 0.4103], ["Ga", 1.0, 0.3333, 0.4103], ["N", 0.0, 0.5, 0.3974], ["N", 0.1667, 0.8333, 0.3974], ["N", 0.0, 0.0, 0.3974], ["N", 0.1667, 0.3333, 0.3974], ["N", 0.3333, 0.6667, 0.3974], ["N", 0.3333, 0.1667, 0.3974], ["N", 0.5, 0.5, 0.3974], ["N", 0.6667, 0.8333, 0.3974], ["N", 0.5, 0.0, 0.3974], ["N", 0.6667, 0.3333, 0.3974], ["N", 0.8333, 0.6667, 0.3974], ["N", 0.8333, 0.1667, 0.3974], ["Ga", 0.0, 0.5, 0.3577], ["Ga", 0.1667, 0.8333, 0.3577], ["Ga", 0.0, 0.0, 0.3577], ["Ga", 0.1667, 0.3333, 0.3577], ["Ga", 0.3333, 0.6667, 0.3577], ["Ga", 0.3333, 0.1667, 0.3577], ["Ga", 0.5, 0.5, 0.3577], ["Ga", 0.6667, 0.8333, 0.3577], ["Ga", 0.5, 0.0, 0.3577], ["Ga", 0.6667, 0.3333, 0.3577], ["Ga", 0.8333, 0.6667, 0.3577], ["Ga", 0.8333, 0.1667, 0.3577], ["N", 0.1667, 0.6667, 0.3448], ["N", 0.3333, 1.0, 0.3448], ["N", 0.1667, 0.1667, 0.3448], ["N", 0.3333, 0.5, 0.3448], ["N", 0.5, 0.8333, 0.3448], ["N", 0.5, 0.3333, 0.3448], ["N", 0.6667, 0.6667, 0.3448], ["N", 0.8333, 1.0, 0.3448], ["N", 0.6667, 0.1667, 0.3448], ["N", 0.8333, 0.5, 0.3448], ["N", 0.0, 0.8333, 0.3448], ["N", 1.0, 0.3333, 0.3448], ["H", 0.3333, 1.0, 0.3241], ["H", 0.1667, 0.1667, 0.3241], ["H", 0.3333, 0.5, 0.3241], ["H", 0.5, 0.8333, 0.3241], ["H", 0.6667, 0.6667, 0.3241], ["H", 0.6667, 0.1667, 0.3241], ["H", 0.8333, 0.5, 0.3241], ["H", 0.0, 0.8333, 0.3241], ["H", 1.0, 0.3333, 0.3241], ["Ga", 0.999, 0.5002, 0.0019], ["Ga", 0.1659, 0.8341, 0.0007], ["Ga", 0.997, 0.9984, 0.0006], ["Ga", 0.1649, 0.3359, 0.9991], ["Ga", 0.3339, 0.6682, 0.9993], ["Ga", 0.3328, 0.1668, 0.999], ["Ga", 0.4928, 0.4977, 0.9992], ["Ga", 0.6646, 0.8313, 0.001], ["Ga", 0.4986, 0.9962, 0.999], ["Ga", 0.6665, 0.3365, 0.0012], ["Ga", 0.8316, 0.6664, 0.0011], ["Ga", 0.833, 0.1669, 0.0014], ["N", 0.1678, 0.6681, 0.0127], ["N", 0.3343, 0.0016, 0.0122], ["N", 0.1663, 0.1684, 0.0116], ["N", 0.3303, 0.5005, 0.0129], ["N", 0.498, 0.8322, 0.0137], ["N", 0.4972, 0.334, 0.013], ["N", 0.6615, 0.6617, 0.0126], ["N", 0.8309, 0.999, 0.0133], ["N", 0.6637, 0.1665, 0.0121], ["N", 0.8325, 0.5008, 0.0138], ["N", 0.9991, 0.8329, 0.0143], ["N", 0.0001, 0.3331, 0.0141], ["Ga", 0.1676, 0.6672, 0.0524], ["Ga", 0.334, 0.0006, 0.0521], ["Ga", 0.167, 0.1674, 0.0518], ["Ga", 0.333, 0.5002, 0.0522], ["Ga", 0.4994, 0.8331, 0.0526], ["Ga", 0.4992, 0.3337, 0.0524], ["Ga", 0.6656, 0.6655, 0.0523], ["Ga", 0.8332, 0.9997, 0.0527], ["Ga", 0.6659, 0.1662, 0.0523], ["Ga", 0.8333, 0.5003, 0.053], ["Ga", 0.0001, 0.8333, 0.0529], ["Ga", 0.0007, 0.3332, 0.0529], ["N", 0.0, 0.5, 0.0655], ["N", 0.1667, 0.8333, 0.0655], ["N", 0.0, 0.0, 0.0655], ["N", 0.1667, 0.3333, 0.0655], ["N", 0.3333, 0.6667, 0.0655], ["N", 0.3333, 0.1667, 0.0655], ["N", 0.5, 0.5, 0.0655], ["N", 0.6667, 0.8333, 0.0655], ["N", 0.5, 0.0, 0.0655], ["N", 0.6667, 0.3333, 0.0655], ["N", 0.8333, 0.6667, 0.0655], ["N", 0.8333, 0.1667, 0.0655], ["Ga", 0.0, 0.5, 0.1052], ["Ga", 0.1667, 0.8333, 0.1052], ["Ga", 0.0, 0.0, 0.1052], ["Ga", 0.1667, 0.3333, 0.1052], ["Ga", 0.3333, 0.6667, 0.1052], ["Ga", 0.3333, 0.1667, 0.1052], ["Ga", 0.5, 0.5, 0.1052], ["Ga", 0.6667, 0.8333, 0.1052], ["Ga", 0.5, 0.0, 0.1052], ["Ga", 0.6667, 0.3333, 0.1052], ["Ga", 0.8333, 0.6667, 0.1052], ["Ga", 0.8333, 0.1667, 0.1052], ["N", 0.1667, 0.6667, 0.1181], ["N", 0.3333, 1.0, 0.1181], ["N", 0.1667, 0.1667, 0.1181], ["N", 0.3333, 0.5, 0.1181], ["N", 0.5, 0.8333, 0.1181], ["N", 0.5, 0.3333, 0.1181], ["N", 0.6667, 0.6667, 0.1181], ["N", 0.8333, 1.0, 0.1181], ["N", 0.6667, 0.1667, 0.1181], ["N", 0.8333, 0.5, 0.1181], ["N", 0.0, 0.8333, 0.1181], ["N", 1.0, 0.3333, 0.1181], ["Ga", 0.1667, 0.6667, 0.1578], ["Ga", 0.3333, 1.0, 0.1578], ["Ga", 0.1667, 0.1667, 0.1578], ["Ga", 0.3333, 0.5, 0.1578], ["Ga", 0.5, 0.8333, 0.1578], ["Ga", 0.5, 0.3333, 0.1578], ["Ga", 0.6667, 0.6667, 0.1578], ["Ga", 0.8333, 1.0, 0.1578], ["Ga", 0.6667, 0.1667, 0.1578], ["Ga", 0.8333, 0.5, 0.1578], ["Ga", 0.0, 0.8333, 0.1578], ["Ga", 1.0, 0.3333, 0.1578], ["N", 0.0, 0.5, 0.1707], ["N", 0.1667, 0.8333, 0.1707], ["N", 0.0, 0.0, 0.1707], ["N", 0.1667, 0.3333, 0.1707], ["N", 0.3333, 0.6667, 0.1707], ["N", 0.3333, 0.1667, 0.1707], ["N", 0.5, 0.5, 0.1707], ["N", 0.6667, 0.8333, 0.1707], ["N", 0.5, 0.0, 0.1707], ["N", 0.6667, 0.3333, 0.1707], ["N", 0.8333, 0.6667, 0.1707], ["N", 0.8333, 0.1667, 0.1707], ["Ga", 0.0, 0.5, 0.2103], ["Ga", 0.1667, 0.8333, 0.2103], ["Ga", 0.0, 0.0, 0.2103], ["Ga", 0.1667, 0.3333, 0.2103], ["Ga", 0.3333, 0.6667, 0.2103], ["Ga", 0.3333, 0.1667, 0.2103], ["Ga", 0.5, 0.5, 0.2103], ["Ga", 0.6667, 0.8333, 0.2103], ["Ga", 0.5, 0.0, 0.2103], ["Ga", 0.6667, 0.3333, 0.2103], ["Ga", 0.8333, 0.6667, 0.2103], ["Ga", 0.8333, 0.1667, 0.2103], ["N", 0.1667, 0.6667, 0.2233], ["N", 0.3333, 1.0, 0.2233], ["N", 0.1667, 0.1667, 0.2233], ["N", 0.3333, 0.5, 0.2233], ["N", 0.5, 0.8333, 0.2233], ["N", 0.5, 0.3333, 0.2233], ["N", 0.6667, 0.6667, 0.2233], ["N", 0.8333, 1.0, 0.2233], ["N", 0.6667, 0.1667, 0.2233], ["N", 0.8333, 0.5, 0.2233], ["N", 0.0, 0.8333, 0.2233], ["N", 1.0, 0.3333, 0.2233], ["H", 0.3333, 1.0, 0.2439], ["H", 0.1667, 0.1667, 0.2439], ["H", 0.3333, 0.5, 0.2439], ["H", 0.5, 0.8333, 0.2439], ["H", 0.6667, 0.6667, 0.2439], ["H", 0.6667, 0.1667, 0.2439], ["H", 0.8333, 0.5, 0.2439], ["H", 0.0, 0.8333, 0.2439], ["H", 1.0, 0.3333, 0.2439], ["O", 0.116, 0.7102, 0.6445], ["O", 0.9561, 0.7861, 0.6664], ["O", 0.3365, 0.1786, 0.6034], ["O", 0.321, 0.5074, 0.7088], ["O", 0.1632, 0.3691, 0.9614], ["O", 0.8583, 0.1914, 0.9646], ["O", 0.8604, 0.1819, 0.6046], ["Nb", 0.5477, 0.1013, 0.8873], ["O", 0.1649, 0.971, 0.6477], ["Nb", 0.9763, 0.8299, 0.6256], ["O", 0.7214, 0.2747, 0.7493], ["O", 0.6569, 0.3682, 0.9641], ["Nb", 0.6232, 0.8844, 0.7931], ["O", 0.5408, 0.4607, 0.7279], ["O", 0.7364, 0.0222, 0.8194], ["O", 0.1497, 0.505, 0.9207], ["O", 0.0058, 0.3343, 0.7619], ["Nb", 0.977, 0.3401, 0.9432], ["O", 0.5764, 0.6971, 0.7986], ["Nb", 0.6311, 0.5959, 0.885], ["O", 0.6185, 0.8149, 0.6039], ["O", 0.9722, 0.9668, 0.6053], ["O", 0.1694, 0.195, 0.7192], ["Nb", 0.2133, 0.1241, 0.7465], ["O", 0.0281, 0.2959, 0.866], ["Nb", 0.8591, 0.1945, 0.6804], ["O", 0.8449, 0.6849, 0.964], ["O", 0.4648, 0.6758, 0.9178], ["O", 0.2848, 0.9928, 0.6975], ["O", 0.7537, 0.5249, 0.8763], ["Nb", 0.8568, 0.1481, 0.8468], ["O", 0.6433, 0.8178, 0.9644], ["O", 0.552, 0.2419, 0.6988], ["O", 0.4589, 0.7249, 0.6514], ["O", 0.9712, 0.1769, 0.6565], ["O", 0.2866, 0.5675, 0.8559], ["O", 0.7464, 0.7681, 0.8953], ["O", 0.7905, 0.0577, 0.7095], ["O", 0.4998, 0.9634, 0.9624], ["O", 0.3013, 0.6646, 0.6057], ["O", 0.7724, 0.7586, 0.6378], ["Nb", 0.8396, 0.6257, 0.6913], ["O", 0.1556, 0.3238, 0.6052], ["O", 0.9903, 0.1927, 0.917], ["O", 0.7284, 0.1783, 0.8654], ["O", 0.1526, 0.8412, 0.9635], ["O", 0.353, 0.6679, 0.9616], ["Nb", 0.4224, 0.6287, 0.826], ["O", 0.1735, 0.2082, 0.7802], ["O", 0.0261, 0.7089, 0.7045], ["O", 0.9841, 0.252, 0.8165], ["O", 0.1108, 0.5589, 0.7325], ["O", 0.9198, 0.5334, 0.7752], ["Nb", 0.4648, 0.0486, 0.6833], ["Nb", 0.1652, 0.4533, 0.8824], ["O", 0.6671, 0.1323, 0.6673], ["Nb", 0.8923, 0.0092, 0.9064], ["Nb", 0.6414, 0.9369, 0.7336], ["O", 0.9896, 0.974, 0.9641], ["Nb", 0.0085, 0.3213, 0.6235], ["O", 0.8991, 0.6778, 0.6027], ["O", 0.536, 0.596, 0.8525], ["O", 0.5219, 0.9881, 0.7131], ["O", 0.1685, 0.8828, 0.6027], ["O", 0.4559, 0.8047, 0.8226], ["O", 0.5324, 0.5547, 0.669], ["Nb", 0.6849, 0.313, 0.645], ["O", 0.2765, 0.4962, 0.8018], ["O", 0.3616, 0.9091, 0.6555], ["O", 0.9723, 0.3557, 0.701], ["O", 0.7386, 0.4818, 0.6636], ["O", 0.7986, 0.4863, 0.7204], ["O", 0.9862, 0.479, 0.9652], ["O", 0.0487, 0.5494, 0.8747], ["O", 0.6809, 0.3354, 0.6086], ["O", 0.5246, 0.9193, 0.7664], ["O", 0.4454, 0.4657, 0.9609], ["Nb", 0.9061, 0.5286, 0.896], ["O", 0.166, 0.4881, 0.6559], ["O", 0.8762, 0.019, 0.8672], ["O", 0.1025, 0.9453, 0.7477], ["O", 0.2889, 0.4106, 0.9023], ["O", 0.5553, 0.7599, 0.7205], ["Nb", 0.5397, 0.8527, 0.9394], ["O", 0.4558, 0.9997, 0.6038], ["Nb", 0.5109, 0.3256, 0.9418], ["Ta", 0.329, 0.5146, 0.9372], ["O", 0.5506, 0.4747, 0.9146], ["O", 0.4239, 0.1967, 0.7504], ["O", 0.5371, 0.2242, 0.9139], ["O", 0.421, 0.0679, 0.8639], ["O", 0.5216, 0.5298, 0.6073], ["Nb", 0.5224, 0.583, 0.7043], ["O", 0.0066, 0.9344, 0.9135], ["O", 0.2447, 0.7056, 0.6869], ["O", 0.7259, 0.9684, 0.9222], ["O", 0.4925, 0.939, 0.9063], ["O", 0.738, 0.6961, 0.7053], ["Nb", 0.998, 0.8263, 0.9463], ["O", 0.8682, 0.3396, 0.6513], ["O", 0.4819, 0.18, 0.6496], ["O", 0.754, 0.9332, 0.7638], ["O", 0.0098, 0.4691, 0.6052], ["Nb", 0.1139, 0.3286, 0.7893], ["Ta", 0.5857, 0.6837, 0.6305], ["Nb", 0.1515, 0.8298, 0.6764], ["O", 0.9738, 0.6789, 0.9175], ["Nb", 0.1671, 0.5233, 0.6999], ["O", 0.3623, 0.1894, 0.9614], ["Ta", 0.5886, 0.3139, 0.7328], ["Nb", 0.3319, 0.0362, 0.6228], ["O", 0.8598, 0.3657, 0.9158], ["Nb", 0.2721, 0.6742, 0.6418], ["Nb", 0.9166, 0.4423, 0.7473]]}, "structure_after_r2scan": {"lattice_angstrom": [[9.567, 5.524, 0.0], [-9.567, 5.524, 0.0], [0.0, 0.0, 49.391]], "sites_fractional": [["Ga", 0.0027, 0.4974, 0.5691], ["Ga", 0.1678, 0.8366, 0.5671], ["Ga", 0.9991, 0.9969, 0.5684], ["Ga", 0.1695, 0.3324, 0.5676], ["Ga", 0.3329, 0.6666, 0.5684], ["Ga", 0.3346, 0.1679, 0.5669], ["Ga", 0.5059, 0.5032, 0.57], ["Ga", 0.6652, 0.8326, 0.5678], ["Ga", 0.4974, 0.9978, 0.5676], ["Ga", 0.6693, 0.3308, 0.5706], ["Ga", 0.8407, 0.6663, 0.5675], ["Ga", 0.837, 0.1661, 0.5676], ["N", 0.1658, 0.6669, 0.5557], ["N", 0.3347, 0.0021, 0.5537], ["N", 0.1658, 0.1641, 0.5552], ["N", 0.338, 0.5011, 0.5561], ["N", 0.4979, 0.8322, 0.5548], ["N", 0.5056, 0.3362, 0.5566], ["N", 0.6723, 0.6675, 0.5556], ["N", 0.8332, 0.9979, 0.5553], ["N", 0.6677, 0.1654, 0.5563], ["N", 0.834, 0.4948, 0.5561], ["N", 0.0015, 0.8344, 0.5539], ["N", 0.0032, 0.333, 0.5542], ["Ga", 0.1662, 0.6665, 0.5159], ["Ga", 0.3334, 0.0001, 0.515], ["Ga", 0.166, 0.166, 0.5156], ["Ga", 0.3343, 0.5003, 0.5161], ["Ga", 0.4994, 0.8332, 0.5155], ["Ga", 0.5017, 0.3345, 0.5163], ["Ga", 0.6675, 0.6667, 0.516], ["Ga", 0.8335, 0.9997, 0.5157], ["Ga", 0.6667, 0.1669, 0.5161], ["Ga", 0.8334, 0.4987, 0.5162], ["Ga", 0.0002, 0.8338, 0.5151], ["Ga", 0.0005, 0.3336, 0.5154], ["N", 0.0, 0.5, 0.5025], ["N", 0.1667, 0.8333, 0.5025], ["N", 0.0, 0.0, 0.5025], ["N", 0.1667, 0.3333, 0.5025], ["N", 0.3333, 0.6667, 0.5025], ["N", 0.3333, 0.1667, 0.5025], ["N", 0.5, 0.5, 0.5025], ["N", 0.6667, 0.8333, 0.5025], ["N", 0.5, 0.0, 0.5025], ["N", 0.6667, 0.3333, 0.5025], ["N", 0.8333, 0.6667, 0.5025], ["N", 0.8333, 0.1667, 0.5025], ["Ga", 0.0, 0.5, 0.4629], ["Ga", 0.1667, 0.8333, 0.4629], ["Ga", 0.0, 0.0, 0.4629], ["Ga", 0.1667, 0.3333, 0.4629], ["Ga", 0.3333, 0.6667, 0.4629], ["Ga", 0.3333, 0.1667, 0.4629], ["Ga", 0.5, 0.5, 0.4629], ["Ga", 0.6667, 0.8333, 0.4629], ["Ga", 0.5, 0.0, 0.4629], ["Ga", 0.6667, 0.3333, 0.4629], ["Ga", 0.8333, 0.6667, 0.4629], ["Ga", 0.8333, 0.1667, 0.4629], ["N", 0.1667, 0.6667, 0.4499], ["N", 0.3333, 1.0, 0.4499], ["N", 0.1667, 0.1667, 0.4499], ["N", 0.3333, 0.5, 0.4499], ["N", 0.5, 0.8333, 0.4499], ["N", 0.5, 0.3333, 0.4499], ["N", 0.6667, 0.6667, 0.4499], ["N", 0.8333, 1.0, 0.4499], ["N", 0.6667, 0.1667, 0.4499], ["N", 0.8333, 0.5, 0.4499], ["N", 0.0, 0.8333, 0.4499], ["N", 1.0, 0.3333, 0.4499], ["Ga", 0.1667, 0.6667, 0.4103], ["Ga", 0.3333, 1.0, 0.4103], ["Ga", 0.1667, 0.1667, 0.4103], ["Ga", 0.3333, 0.5, 0.4103], ["Ga", 0.5, 0.8333, 0.4103], ["Ga", 0.5, 0.3333, 0.4103], ["Ga", 0.6667, 0.6667, 0.4103], ["Ga", 0.8333, 1.0, 0.4103], ["Ga", 0.6667, 0.1667, 0.4103], ["Ga", 0.8333, 0.5, 0.4103], ["Ga", 0.0, 0.8333, 0.4103], ["Ga", 1.0, 0.3333, 0.4103], ["N", 0.0, 0.5, 0.3974], ["N", 0.1667, 0.8333, 0.3974], ["N", 0.0, 0.0, 0.3974], ["N", 0.1667, 0.3333, 0.3974], ["N", 0.3333, 0.6667, 0.3974], ["N", 0.3333, 0.1667, 0.3974], ["N", 0.5, 0.5, 0.3974], ["N", 0.6667, 0.8333, 0.3974], ["N", 0.5, 0.0, 0.3974], ["N", 0.6667, 0.3333, 0.3974], ["N", 0.8333, 0.6667, 0.3974], ["N", 0.8333, 0.1667, 0.3974], ["Ga", 0.0, 0.5, 0.3577], ["Ga", 0.1667, 0.8333, 0.3577], ["Ga", 0.0, 0.0, 0.3577], ["Ga", 0.1667, 0.3333, 0.3577], ["Ga", 0.3333, 0.6667, 0.3577], ["Ga", 0.3333, 0.1667, 0.3577], ["Ga", 0.5, 0.5, 0.3577], ["Ga", 0.6667, 0.8333, 0.3577], ["Ga", 0.5, 0.0, 0.3577], ["Ga", 0.6667, 0.3333, 0.3577], ["Ga", 0.8333, 0.6667, 0.3577], ["Ga", 0.8333, 0.1667, 0.3577], ["N", 0.1667, 0.6667, 0.3448], ["N", 0.3333, 1.0, 0.3448], ["N", 0.1667, 0.1667, 0.3448], ["N", 0.3333, 0.5, 0.3448], ["N", 0.5, 0.8333, 0.3448], ["N", 0.5, 0.3333, 0.3448], ["N", 0.6667, 0.6667, 0.3448], ["N", 0.8333, 1.0, 0.3448], ["N", 0.6667, 0.1667, 0.3448], ["N", 0.8333, 0.5, 0.3448], ["N", 0.0, 0.8333, 0.3448], ["N", 1.0, 0.3333, 0.3448], ["H", 0.3333, 1.0, 0.3241], ["H", 0.1667, 0.1667, 0.3241], ["H", 0.3333, 0.5, 0.3241], ["H", 0.5, 0.8333, 0.3241], ["H", 0.6667, 0.6667, 0.3241], ["H", 0.6667, 0.1667, 0.3241], ["H", 0.8333, 0.5, 0.3241], ["H", 0.0, 0.8333, 0.3241], ["H", 1.0, 0.3333, 0.3241], ["Ga", 0.9999, 0.5023, 0.0022], ["Ga", 0.1661, 0.8372, 0.0008], ["Ga", 0.9916, 0.9977, 0.997], ["Ga", 0.1654, 0.3372, 0.9995], ["Ga", 0.3353, 0.6691, 0.9987], ["Ga", 0.3335, 0.1669, 0.9984], ["Ga", 0.4939, 0.4967, 0.9992], ["Ga", 0.6646, 0.8305, 0.0012], ["Ga", 0.5, 0.9967, 0.9992], ["Ga", 0.6664, 0.3359, 0.0015], ["Ga", 0.8325, 0.667, 0.0001], ["Ga", 0.833, 0.1694, 0.0013], ["N", 0.1697, 0.671, 0.0124], ["N", 0.3359, 0.0027, 0.0122], ["N", 0.1633, 0.1656, 0.0102], ["N", 0.3316, 0.502, 0.0129], ["N", 0.4982, 0.832, 0.0136], ["N", 0.4969, 0.3331, 0.0131], ["N", 0.663, 0.6612, 0.0126], ["N", 0.8313, 0.0006, 0.0127], ["N", 0.664, 0.1666, 0.0126], ["N", 0.8328, 0.5017, 0.0137], ["N", 0.9981, 0.8369, 0.0131], ["N", 0.0007, 0.335, 0.0142], ["Ga", 0.1682, 0.6678, 0.0524], ["Ga", 0.3344, 0.001, 0.0521], ["Ga", 0.1658, 0.166, 0.0513], ["Ga", 0.3333, 0.5006, 0.0523], ["Ga", 0.4993, 0.833, 0.0526], ["Ga", 0.4991, 0.3334, 0.0524], ["Ga", 0.6659, 0.6652, 0.0523], ["Ga", 0.8338, 0.0, 0.0524], ["Ga", 0.6659, 0.1661, 0.0524], ["Ga", 0.8332, 0.5006, 0.053], ["Ga", 0.9995, 0.8343, 0.0523], ["Ga", 0.0006, 0.3335, 0.0531], ["N", 0.0, 0.5, 0.0655], ["N", 0.1667, 0.8333, 0.0655], ["N", 0.0, 0.0, 0.0655], ["N", 0.1667, 0.3333, 0.0655], ["N", 0.3333, 0.6667, 0.0655], ["N", 0.3333, 0.1667, 0.0655], ["N", 0.5, 0.5, 0.0655], ["N", 0.6667, 0.8333, 0.0655], ["N", 0.5, 0.0, 0.0655], ["N", 0.6667, 0.3333, 0.0655], ["N", 0.8333, 0.6667, 0.0655], ["N", 0.8333, 0.1667, 0.0655], ["Ga", 0.0, 0.5, 0.1052], ["Ga", 0.1667, 0.8333, 0.1052], ["Ga", 0.0, 0.0, 0.1052], ["Ga", 0.1667, 0.3333, 0.1052], ["Ga", 0.3333, 0.6667, 0.1052], ["Ga", 0.3333, 0.1667, 0.1052], ["Ga", 0.5, 0.5, 0.1052], ["Ga", 0.6667, 0.8333, 0.1052], ["Ga", 0.5, 0.0, 0.1052], ["Ga", 0.6667, 0.3333, 0.1052], ["Ga", 0.8333, 0.6667, 0.1052], ["Ga", 0.8333, 0.1667, 0.1052], ["N", 0.1667, 0.6667, 0.1181], ["N", 0.3333, 1.0, 0.1181], ["N", 0.1667, 0.1667, 0.1181], ["N", 0.3333, 0.5, 0.1181], ["N", 0.5, 0.8333, 0.1181], ["N", 0.5, 0.3333, 0.1181], ["N", 0.6667, 0.6667, 0.1181], ["N", 0.8333, 1.0, 0.1181], ["N", 0.6667, 0.1667, 0.1181], ["N", 0.8333, 0.5, 0.1181], ["N", 0.0, 0.8333, 0.1181], ["N", 1.0, 0.3333, 0.1181], ["Ga", 0.1667, 0.6667, 0.1578], ["Ga", 0.3333, 1.0, 0.1578], ["Ga", 0.1667, 0.1667, 0.1578], ["Ga", 0.3333, 0.5, 0.1578], ["Ga", 0.5, 0.8333, 0.1578], ["Ga", 0.5, 0.3333, 0.1578], ["Ga", 0.6667, 0.6667, 0.1578], ["Ga", 0.8333, 1.0, 0.1578], ["Ga", 0.6667, 0.1667, 0.1578], ["Ga", 0.8333, 0.5, 0.1578], ["Ga", 0.0, 0.8333, 0.1578], ["Ga", 1.0, 0.3333, 0.1578], ["N", 0.0, 0.5, 0.1707], ["N", 0.1667, 0.8333, 0.1707], ["N", 0.0, 0.0, 0.1707], ["N", 0.1667, 0.3333, 0.1707], ["N", 0.3333, 0.6667, 0.1707], ["N", 0.3333, 0.1667, 0.1707], ["N", 0.5, 0.5, 0.1707], ["N", 0.6667, 0.8333, 0.1707], ["N", 0.5, 0.0, 0.1707], ["N", 0.6667, 0.3333, 0.1707], ["N", 0.8333, 0.6667, 0.1707], ["N", 0.8333, 0.1667, 0.1707], ["Ga", 0.0, 0.5, 0.2103], ["Ga", 0.1667, 0.8333, 0.2103], ["Ga", 0.0, 0.0, 0.2103], ["Ga", 0.1667, 0.3333, 0.2103], ["Ga", 0.3333, 0.6667, 0.2103], ["Ga", 0.3333, 0.1667, 0.2103], ["Ga", 0.5, 0.5, 0.2103], ["Ga", 0.6667, 0.8333, 0.2103], ["Ga", 0.5, 0.0, 0.2103], ["Ga", 0.6667, 0.3333, 0.2103], ["Ga", 0.8333, 0.6667, 0.2103], ["Ga", 0.8333, 0.1667, 0.2103], ["N", 0.1667, 0.6667, 0.2233], ["N", 0.3333, 1.0, 0.2233], ["N", 0.1667, 0.1667, 0.2233], ["N", 0.3333, 0.5, 0.2233], ["N", 0.5, 0.8333, 0.2233], ["N", 0.5, 0.3333, 0.2233], ["N", 0.6667, 0.6667, 0.2233], ["N", 0.8333, 1.0, 0.2233], ["N", 0.6667, 0.1667, 0.2233], ["N", 0.8333, 0.5, 0.2233], ["N", 0.0, 0.8333, 0.2233], ["N", 1.0, 0.3333, 0.2233], ["H", 0.3333, 1.0, 0.2439], ["H", 0.1667, 0.1667, 0.2439], ["H", 0.3333, 0.5, 0.2439], ["H", 0.5, 0.8333, 0.2439], ["H", 0.6667, 0.6667, 0.2439], ["H", 0.6667, 0.1667, 0.2439], ["H", 0.8333, 0.5, 0.2439], ["H", 0.0, 0.8333, 0.2439], ["H", 1.0, 0.3333, 0.2439], ["O", 0.1243, 0.6961, 0.6445], ["O", 0.9588, 0.7579, 0.6664], ["O", 0.3395, 0.1681, 0.6044], ["O", 0.3294, 0.4896, 0.7075], ["O", 0.165, 0.3736, 0.9623], ["O", 0.859, 0.2044, 0.9648], ["O", 0.8654, 0.177, 0.6044], ["Nb", 0.5619, 0.0723, 0.8879], ["O", 0.1674, 0.9566, 0.6492], ["Nb", 0.9795, 0.8259, 0.6265], ["O", 0.7387, 0.2797, 0.7566], ["O", 0.6604, 0.3543, 0.9641], ["Nb", 0.655, 0.8688, 0.7947], ["O", 0.5471, 0.4285, 0.7241], ["O", 0.7659, 0.9943, 0.8221], ["O", 0.1559, 0.5094, 0.9208], ["O", 0.0238, 0.3593, 0.7764], ["Nb", 0.9793, 0.3528, 0.9434], ["O", 0.6038, 0.6837, 0.8039], ["Nb", 0.6397, 0.6218, 0.896], ["O", 0.6267, 0.8136, 0.6039], ["O", 0.9827, 0.9658, 0.6057], ["O", 0.2005, 0.1852, 0.7131], ["Nb", 0.2311, 0.1191, 0.7427], ["O", 0.0373, 0.2913, 0.8676], ["Nb", 0.8634, 0.1678, 0.6793], ["O", 0.8552, 0.6855, 0.9633], ["O", 0.4959, 0.6607, 0.9195], ["O", 0.298, 0.9734, 0.6978], ["O", 0.7701, 0.5554, 0.8814], ["Nb", 0.8824, 0.1178, 0.8516], ["O", 0.6492, 0.8111, 0.9649], ["O", 0.5923, 0.21, 0.7013], ["O", 0.467, 0.7174, 0.6515], ["O", 0.9728, 0.1532, 0.6547], ["O", 0.3059, 0.5722, 0.8598], ["O", 0.7795, 0.772, 0.9118], ["O", 0.7967, 0.035, 0.7099], ["O", 0.5098, 0.9643, 0.9626], ["O", 0.3088, 0.6563, 0.6056], ["O", 0.7829, 0.7676, 0.6392], ["Nb", 0.8477, 0.6018, 0.6924], ["O", 0.1611, 0.3196, 0.6048], ["O", 0.0081, 0.2059, 0.9208], ["O", 0.7403, 0.1421, 0.8672], ["O", 0.1585, 0.8619, 0.9639], ["O", 0.359, 0.6702, 0.9605], ["Nb", 0.4511, 0.6298, 0.831], ["O", 0.198, 0.2227, 0.7736], ["O", 0.0375, 0.6898, 0.7049], ["O", 0.0286, 0.1939, 0.8215], ["O", 0.1116, 0.5277, 0.7328], ["O", 0.9375, 0.5652, 0.7752], ["Nb", 0.4769, 0.0198, 0.684], ["Nb", 0.1717, 0.453, 0.8835], ["O", 0.6716, 0.1019, 0.6643], ["Nb", 0.9164, 0.0166, 0.919], ["Nb", 0.656, 0.9081, 0.7345], ["O", 0.9603, 0.9714, 0.9591], ["Nb", 0.0143, 0.3149, 0.6236], ["O", 0.9001, 0.676, 0.6031], ["O", 0.5732, 0.6407, 0.8615], ["O", 0.5256, 0.9412, 0.7114], ["O", 0.1734, 0.8749, 0.6036], ["O", 0.4736, 0.7961, 0.822], ["O", 0.5432, 0.5462, 0.6675], ["Nb", 0.6872, 0.2903, 0.6456], ["O", 0.3077, 0.4752, 0.8098], ["O", 0.3653, 0.8901, 0.655], ["O", 0.9865, 0.3287, 0.6986], ["O", 0.74, 0.4563, 0.6653], ["O", 0.8141, 0.4674, 0.7218], ["O", 0.9973, 0.4946, 0.9653], ["O", 0.047, 0.5373, 0.8726], ["O", 0.6824, 0.3214, 0.6095], ["O", 0.5564, 0.9101, 0.7676], ["O", 0.4443, 0.4581, 0.962], ["Nb", 0.9168, 0.5369, 0.8952], ["O", 0.1707, 0.471, 0.655], ["O", 0.8977, 0.0097, 0.8771], ["O", 0.1069, 0.9439, 0.7444], ["O", 0.2934, 0.4066, 0.9048], ["O", 0.5639, 0.7272, 0.7236], ["Nb", 0.5474, 0.8509, 0.9402], ["O", 0.4597, 0.9942, 0.6041], ["Nb", 0.5172, 0.3004, 0.9404], ["Ta", 0.3326, 0.5061, 0.9389], ["O", 0.5589, 0.4517, 0.9161], ["O", 0.4373, 0.1745, 0.7487], ["O", 0.5458, 0.1911, 0.9152], ["O", 0.4443, 0.0538, 0.8639], ["O", 0.5343, 0.5306, 0.607], ["Nb", 0.5296, 0.5592, 0.7032], ["O", 0.0465, 0.9506, 0.9141], ["O", 0.2485, 0.6842, 0.6867], ["O", 0.731, 0.9813, 0.9246], ["O", 0.4844, 0.8995, 0.9052], ["O", 0.7456, 0.6739, 0.7053], ["Nb", 0.0057, 0.8185, 0.9431], ["O", 0.8728, 0.3211, 0.6521], ["O", 0.4852, 0.162, 0.6519], ["O", 0.7716, 0.8994, 0.7643], ["O", 0.0134, 0.462, 0.6054], ["Nb", 0.1414, 0.3168, 0.7954], ["Ta", 0.5956, 0.6828, 0.6305], ["Nb", 0.1577, 0.8123, 0.6768], ["O", 0.0111, 0.687, 0.9176], ["Nb", 0.172, 0.5012, 0.6997], ["O", 0.3625, 0.1809, 0.961], ["Ta", 0.608, 0.2953, 0.7337], ["Nb", 0.3362, 0.0269, 0.624], ["O", 0.8632, 0.3729, 0.9159], ["Nb", 0.2774, 0.6597, 0.6419], ["Nb", 0.932, 0.4439, 0.7536]]}, "definitions": "The barrier for holes is the channel's valence edge less the insulator's, and that for electrons is the insulator's conduction edge less the channel's. By our own rule, the glass's valence edge passes over one filled level for every 20 anions, which in oxides usually puts it 0.2 to 0.7 eV under the highest, and with nitrogen can put it further. Its conduction edge passes over up to as many empty levels that are spread over fewer than ten atoms.", "run_times": ["r²SCAN and HSE06 on the channel's crystal (4 atoms): 11 s on 16 vCPUs (Intel Xeon).", "melt, quench and vibrations of the glass with PET-MAD, 6 runs (98 atoms): 1,240 to 1,916 s each on 4 vCPUs (AMD EPYC, Intel Xeon).", "r²SCAN relaxation of the glass in the DFT code, 6 runs (98 atoms): 309 to 720 s each on 16 vCPUs (AMD EPYC, Intel Xeon).", "levels of the glass in the DFT code, once with HSE06 and twice with dielectric-dependent PBE0, 6 runs (98 atoms): 319 to 548 s each on 16 vCPUs (AMD EPYC, Intel Xeon).", "melt and quench of the insulator on the channel with PET-MAD, 10 runs (282 atoms): 625 to 2,022 s each on 16 vCPUs (AMD EPYC, Intel Xeon).", "r²SCAN relaxation of the stack in the DFT code, 10 runs (372 atoms): 559 to 1,070 s each on 16 vCPUs (AMD EPYC, Intel Xeon)."]}